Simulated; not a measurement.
{"formula": "K(NH3)2Br", "space_group": "C2/c", "property": "refractive index and optical absorption", "method": {"name": "r²SCAN+rVV10 by independent particles, moved to HSE06's gap, without excitons, local fields, phonons or spin–orbit coupling", "program": "dft", "known_error": "In our tests on 54 crystals with direct gaps over 1.2 eV, it missed the refractive index measured below the gap by 3% on average, while Abbe numbers were about a quarter too high, and absorption near the edge was often only half the measured."}, "notes": ["Local fields would lower the index and the absorption most for light polarised perpendicular to its layers. In our tests on four layered semiconductors, that index less the one within the layers was 0.2 to 0.6 too high, so a large birefringence may be half the real one, and a small one many times too small or of the wrong sign.", "The onsets rest on HSE06's gap, which is too narrow in such halides, and leave out excitons, which lower a real edge and so take back part of that error. In our tests on five, that gap lay from 1.5 eV under the measured edge of absorption to 0.3 above it.", "The remaining notes are on the crystal's structure and ground state.", "The gap in r²SCAN+rVV10 is typically 20 to 30% too narrow, by our tests."], "caution": "Some of these results are doubtful; see the notes after them.", "structure": {"cell": {"a": 6.251, "b": 13.63, "c": 6.646, "beta": 118}, "sites": [["K", "4e", 0, 0.0236, 0.25], ["N", "8f", 0.1893, 0.1508, 0.6425], ["H", "8f", 0.0944, 0.2141, 0.6217], ["H", "8f", 0.1925, 0.3364, 0.4197], ["H", "8f", 0.207, 0.3567, 0.1853], ["Br", "4e", 0, 0.6048, 0.25]], "relaxed_in": "r²SCAN+rVV10", "starting_structure": "a calculated one from the Alexandria database"}, "values": {"refractive_index_at_long_wavelengths": 1.59, "electronic_permittivity": 2.52, "refractive_index_at_589_nm": 1.61, "refractive_index_at_589_nm_by_polarisation": {"nearly perpendicular to the bc plane": 1.59, "along b": 1.6, "at 8° from c": 1.63}, "birefringence_at_long_wavelengths": 0.037, "birefringence_at_589_nm": 0.041, "abbe_number": 42, "onset_of_direct_absorption_at_1_per_μm_eV": 5.42, "onset_above_band_gap_eV": 0.06, "onset_of_direct_absorption_at_10_per_μm_eV": 6.18, "direct_absorption_at_589_nm_per_μm": 0, "efficiency_of_an_ideal_solar_cell_0.5_μm_thick_by_direct_absorption_percent": 0.0}, "ground_state": {"method": "r²SCAN+rVV10", "program": "dft", "energy_above_hull_meV_per_atom": 18, "magnetic_order": "none"}, "notes_on_the_results": {"notes": ["Every transition is moved up by 0.77 eV, which makes the least direct gap 5.37 eV, as in HSE06. That is also its band gap, to within 0.02 eV.", "The transition across r²SCAN+rVV10's least direct gap, at Γ, is allowed: its Kane energy 2|p|²/m is 1.94 eV, as a mean over polarisations. Another strong transition lies only 0.10 eV higher, and isn't counted.", "Some polarisation reaches 1 per μm at 5.37 eV, and at 5.73 eV all of them do, a spread of 0.36 eV. The first polarisation lies along b and the last at 7° from a, 90° apart.", "Up to 12 eV, the mean ε₂, smoothed by 0.1 eV, has a peak of 3.0 at 8.6 eV.", "Spin–orbit coupling, which is left out, narrows the band gap by 0.09 eV, and may move the onsets by as much."]}, "run_times": {"this_property": ["HSE06 single point with band energies (20 atoms, 3×3×3 k-mesh, bands at 7 k-points): 8 s on 16 vCPUs (AMD EPYC).", "r²SCAN+rVV10 single point with independent-particle optics (20 atoms, 90 k-points, 88 bands, k·p interpolation between the k-points): 10 s on 16 vCPUs (AMD EPYC).", "r²SCAN+rVV10 single point with independent-particle optics (20 atoms, 90 k-points, 1 k-point for the optics, 37 empty bands): 6 s on 16 vCPUs (AMD EPYC).", "Together these used 6.4 vCPU-minutes."]}}